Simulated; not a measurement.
{"formula": "Cu2Ge3O8", "space_group": "C2/m", "property": "magnetic ground state among collinear orders", "method": {"name": "r²SCAN", "program": "dft", "known_error": "On insulators without a U in our tests, it told rightly whether a magnet has a net moment or is an antiferromagnet in 124 of 135, missed measured ordered moments by 0.4 μB on average, and gave an order to 9 of 22 that really have none. Its competing phases and elements may have used one too. Put on one zero, their energies agreed within 0.13 meV per atom in nine of ten, but about one magnetic run in fifty ended in another state."}, "notes": ["The moments are spins alone, and a site's is that within a sphere whose radius is about 0.4 of its atom's shortest bond.", "A label such as O3 counts that element's sites, in the structure's order."], "caution": "Some of these results are doubtful; see the notes after them.", "structure": {"cell": {"a": 9.783, "b": 5.63, "c": 4.956, "beta": 101.15}, "sites": [["Cu", "4i", 0.2806, 0, 0.9314], ["Ge", "2a", 0, 0, 0], ["Ge", "4h", 0, 0.2616, 0.5], ["O", "4i", 0.0962, 0, 0.3633], ["O", "4i", 0.3954, 0, 0.6084], ["O", "8j", 0.1169, 0.2269, 0.868]], "relaxed_in": "r²SCAN", "starting_structure": "a calculated one from the Alexandria database"}, "values": {"magnetic_order": "antiferromagnetic", "kind_of_order_is_decided_in_this_method": true, "net_moment_μB_per_formula_unit": 0.0, "site_moments_μB": {"Cu": [0.69, -0.69], "O3": [0.13, -0.13, 0.02, -0.02]}, "list_of_orders": [{"order": "the ground state's order (spins opposed in half of the Cu–Cu pairs at 2.98 Å, none at 4.22 Å and none at 4.96 Å)", "energy_meV_per_magnetic_atom": -4.5}, {"order": "spins opposed in half of the Cu–Cu pairs at 2.98 Å, none at 4.22 Å and all at 4.96 Å", "energy_meV_per_magnetic_atom": -4.4}, {"order": "spins opposed in all of the Cu–Cu pairs at 2.98 Å, all at 4.22 Å and none at 4.96 Å", "energy_meV_per_magnetic_atom": -4.2}, {"order": "spins opposed in all of the Cu–Cu pairs at 2.98 Å, all at 4.22 Å and all at 4.96 Å", "energy_meV_per_magnetic_atom": -4.2}, {"order": "parallel spins", "energy_meV_per_magnetic_atom": 0}]}, "ground_state": {"method": "r²SCAN", "program": "dft", "energy_above_hull_meV_per_atom": 81}, "notes_on_the_results": {"notes": ["By their coarse meshes of k-points, the list's energies can be several meV off.", "Spins are opposed in half of the Cu–Cu pairs at 2.98 Å and in none at 4.21 Å. The spins form alternating (1 1 −2) layers, 2.3 Å apart.", "This is the lowest state found from 13 collinear starts. The list's distances and energies, per Cu, are from rougher runs with fewer k-points, on the structure relaxed from parallel spins. With the two compared states relaxed and with the full k-points, this state lies 5.3 meV per Cu below parallel spins. The list leaves out further states, from −2.4 up.", "Without a U, the gap in r²SCAN of a compound with moments on an open d shell can be several times too narrow."]}}